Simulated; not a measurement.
{"formula": "NiSe2", "space_group": "Pnnm", "property": "altermagnetism and spin splitting", "method": {"name": "r²SCAN", "program": "dft", "known_error": "Its classing of a given order agreed with a second analysis for all 137 antiferromagnets in our tests, so it is as sure as the calculated order and structure."}, "notes": ["These values belong to the calculated collinear order, which may well not be the real one, and another order would have others.", "In the calculated order, spins are opposed in half of the Ni–Ni pairs at 3.74 Å and in 3/4 at 4.33 Å. The real crystal's pattern can be another.", "The remaining notes are on the crystal's structure and ground state.", "r²SCAN's large moments can open a gap in a chalcogenide or pnictide of Fe, Co or Ni that is really a metal, as FeSe is, though a real gap may also be over twice as wide.", "r²SCAN can choose the wrong magnetic order, or give one to a crystal that really has none."], "caution": "The crystal's structure or ground state is in some doubt; see the notes after the results.", "values": {"is_altermagnet": false, "largest_spin_moment_within_a_sphere_μB": 1.18, "best_other_order_less_best_altermagnet_meV_per_magnetic_atom": -22}, "structure": {"cell": {"a": 4.946, "b": 6.053, "c": 3.74}, "sites": [["Ni", "2a", 0, 0, 0], ["Se", "4g", 0.1948, 0.3817, 0]], "relaxed_in": "r²SCAN", "starting_structure": "a calculated one from the Materials Project"}, "ground_state": {"method": "r²SCAN", "program": "dft", "energy_above_hull_meV_per_atom": 0, "magnetic_order": "antiferromagnetic"}, "notes_on_the_results": {"notes": ["It isn't an altermagnet, since a translation takes one spin's atoms to the other's, which makes the two spins' bands the same at every k-point. Of the orders that were searched, the best altermagnet lies 22 meV per Ni higher. That compares the best order of each sort on the structure and k-points of the search's rougher runs, and so leaves out what each gains by relaxing.", "The remaining notes are on the crystal's structure and ground state.", "A non-collinear magnetic order, of which none was calculated, is likely to be lower.", "In its magnetic order, a distortion strains the crystal by up to 0.4% and shifts atoms by up to 0.03 Å, which is averaged out in the structure that is given."]}}